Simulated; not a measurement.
{"formula": "Ca2Cu2Sn3", "space_group": "Cmcm", "property": "Mössbauer parameters", "of": {"nucleus": "119Sn"}, "method": {"name": "r²SCAN", "program": "dft", "known_error": "In our tests its isomer shifts missed 27 measured ones by 0.12 mm/s on average, and its splittings were typically a quarter off, and too large for tin(II)."}, "notes": ["The parameters are for atoms at rest. Velocities are for the γ ray of 23.87 keV. The splitting has the sign of eQVzz, for the excited level's tabulated quadrupole moment Q of −132 mb (Stone, IAEA, INDC(NDS)-0833, 2021). A site's number counts its element's sites in the structure's order.", "The isomer shift is against CaSnO₃ or SnO₂, from the density at the nucleus by a straight line that is fitted to the measured shifts of 27 sites. How well it ranks similar crystals hasn't been tested.", "Spin–orbit coupling is left out, which can move the gradients at and beside Sn. In our tests it moved some heavy elements' by next to nothing, and Bi's in Bi₂Se₃ by over half."], "values": {"sites": {"Sn1": {"isomer_shift_mm_per_s": 1.77, "quadrupole_splitting_mm_per_s": 0.66, "Vzz_1e21_V_per_m2": -7.35, "asymmetry": 0.73, "Vzz_axis": "along a"}, "Sn2": {"isomer_shift_mm_per_s": 1.99, "quadrupole_splitting_mm_per_s": 0.66, "Vzz_1e21_V_per_m2": -7.39, "asymmetry": 0.73, "Vzz_axis": "along a"}}, "mean_isomer_shift_mm_per_s": 1.92}, "structure": {"cell": {"a": 4.581, "b": 19.59, "c": 7.199}, "sites": [["Ca", "4c", 0, 0.0483, 0.25], ["Ca", "4c", 0, 0.8378, 0.25], ["Cu", "8f", 0, 0.3036, 0.5677], ["Sn", "4c", 0, 0.2237, 0.25], ["Sn", "8f", 0, 0.43, 0.0548]], "relaxed_in": "r²SCAN", "starting_structure": "a calculated one from the Alexandria database"}, "ground_state": {"method": "r²SCAN", "program": "dft", "energy_above_hull_meV_per_atom": 42, "magnetic_order": "none"}, "notes_on_the_results": {"notes": ["At Sn1, a coarser mesh of k-points changes the quadrupole splitting by 0.03 mm/s.", "By Löwdin's projections, Sn1's valence shell holds 1.51 s and 3.40 p electrons, of which the p orbital along the axis of Vzz holds 1.19 electrons, and the two across it 1.10 each on average; Sn2's valence shell holds 1.42 s and 3.08 p electrons, of which the p orbital along the axis of Vzz holds 1.17 electrons, and the two across it 0.96 each on average. These counts move charge from anions to cations, so they compare only between sites with like neighbours, and to about 0.03 electron. In our tests such counts followed large changes of a gradient, but not always those of about 10%. In a few test crystals an s electron was worth about +3.6 mm/s of shift, and a p electron −0.4."]}, "run_times": {"this_property": ["r²SCAN single point with electric field gradients, 2 runs (14 atoms): 16 s (360 k-points) and 25 s (756 k-points) on 16 vCPUs (AMD EPYC).", "r²SCAN single point (14 atoms, 360 k-points): 24 s on 16 vCPUs (AMD EPYC).", "Together these used 17 vCPU-minutes."]}}